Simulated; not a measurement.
{"formula": "ZnPtIrO6", "space_group": "P-31c", "property": "electric field gradients and quadrupole couplings", "method": {"name": "r²SCAN", "program": "dft", "known_error": "These runs use the DFT code's usual PAW data, as the ground state did."}, "notes": ["The gradients are for atoms at rest. Vzz is the tensor's principal value of largest size. A coupling is the size of eQVzz/h, for the isotope's tabulated quadrupole moment Q (Stone, IAEA, INDC(NDS)-0833, 2021).", "Spin–orbit coupling is left out, which can move the gradients at and beside Pt and Ir. In our tests it moved some heavy elements' by next to nothing, and Bi's in Bi₂Se₃ by over half.", "The gradient at Ir depends on how its open d shell is filled, which spin–orbit coupling, left out here, can change. In our tests on four salts of Fe with nearly degenerate d orbitals, the splittings were mostly 1.6 to 3 times too large.", "The remaining notes are on the crystal's structure and ground state.", "The ground state's band edges weren't searched for again with spin–orbit coupling, so its gap with that may be too wide. The ground state's two gaps alone don't show whether spin–orbit coupling has inverted the bands.", "With spin–orbit coupling a gap in r²SCAN is usually too narrow, unless the bands are inverted, so it needn't be nearer the real one than the gap without.", "The magnetic orders were compared without spin–orbit coupling, which is strong on Ir, and can change which is lowest.", "r²SCAN can choose the wrong magnetic order, or give one to a crystal that really has none."], "caution": "The crystal's structure or ground state is in some doubt; see the notes after the results.", "structure": {"cell": {"a": 5.116, "c": 8.757}, "sites": [["Zn", "2b", 0, 0, 0], ["Pt", "2c", "1/3", "2/3", 0.25], ["Ir", "2d", "2/3", "1/3", 0.25], ["O", "12i", 0.0088, 0.3548, 0.6299]], "relaxed_in": "r²SCAN", "starting_structure": "a calculated one from the Alexandria database"}, "values": {"sites": {"Zn": {"Vzz_1e21_V_per_m2": 0.75, "asymmetry": 0.55, "isotope": "67Zn", "quadrupole_coupling_size_MHz": 2.21, "highest_NQR_line_MHz": 0.629}, "Pt": {"Vzz_1e21_V_per_m2": null}, "Ir": {"Vzz_1e21_V_per_m2": 6.78, "asymmetry": 0.04, "Vzz_axis": "at 55° to its shortest bond (to O)", "isotope": "191Ir", "quadrupole_coupling_size_MHz": 134, "highest_NQR_line_MHz": 66.9}, "O": {"Vzz_1e21_V_per_m2": -9.9, "asymmetry": 0.41, "isotope": "17O", "quadrupole_coupling_size_MHz": 6.13, "highest_NQR_line_MHz": 1.78}}}, "ground_state": {"method": "r²SCAN", "program": "dft", "energy_above_hull_meV_per_atom": 95, "magnetic_order": "antiferromagnetic", "kind_of_order_is_decided_in_this_method": null}, "notes_on_the_results": {"notes": ["In 10²¹ V/m², Vzz comes out as −1.3 (asymmetry 0.31) at Pt. That isn't given as a value, since it's what is left of large parts that cancel, on which our codes have disagreed.", "By Löwdin's projections in the DFT code, Ir's d orbitals hold 6.64 electrons, and dxy + dx²−y² − (dxz + dyz)/2 − dz² is −0.03, with z along the axis of Vzz. These counts move charge from anions to cations, so they compare only between sites with like neighbours, and to about 0.03 electron. A positive imbalance makes Vzz more positive, but uneven p orbitals, which aren't counted, often outweigh it.", "The gradient at Ir is less sure than the known error says.", "The gradients are those of the magnetic state, whose order, uneven filling of the orbitals or slight distortion can give a site a gradient or an asymmetry that the structure's symmetry forbids. Where it makes a site's atoms differ, the largest is given. Vzz runs from −9.90 to −9.12 at O. An NQR line leaves out the hyperfine field of that order, which would split it.", "The remaining notes are on the crystal's structure and ground state.", "The magnetic order is undecided, since the states that were compared may fill their orbitals differently.", "In its magnetic order, a distortion strains the crystal by up to 0.3%, which is averaged out in the structure that is given.", "Without a U, the gap in r²SCAN of a compound with moments on an open d shell can be several times too narrow.", "We don't give a verdict on whether the magnetic order is decided, which is in doubt."]}, "run_times": {"this_property": ["r²SCAN single point with electric field gradients (36 atoms, 300 k-points, spin-polarised): 2.1 min on 16 vCPUs (Intel Xeon).", "r²SCAN single point (36 atoms, 300 k-points, spin-polarised): 3.3 min on 16 vCPUs (AMD EPYC).", "Together these used 87 vCPU-minutes."]}}